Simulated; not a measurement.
{"material": "amorphous SiO₂/largely crystalline HfO₂ with an oxide layer of Th, at 10.9×10¹⁴ cations/cm²", "family": "thinner and thicker dipole layers between amorphous silica and largely crystalline hafnia", "design": {"dopant": "Th", "codopant": null, "share": 50, "cations": 12}, "added_cations_1e14_per_cm2": {"Th": 10.88}, "method": "Learned potentials made this structure. NEP89 quenched the two films, and PET-MAD relaxed them, and then, with every mass set to 25 u, melted the middle of the stack at 5000 K, held it at 3200 K for 4.5 ps, cooled it to 1400 K in 9 ps and then to 100 K, and relaxed it. r²SCAN at 500 eV (PAW, Γ point, dipole correction) then relaxed it for up to 12 steps, towards 0.12 eV/Å. Atoms tagged 0 stayed where the potentials put them, and those tagged 2 moved as one body. The undoped stacks' and crystalline oxides' values were calculated beforehand in the DFT code, with the same PAW files. A threshold shift is the vacuum step of a blank, which is the same stack with a layer of HfO₂, less this stack's. The blank's layer has as many cations as this one. What HSE06 adds to the blank is taken from a blank with eight. No cell was tested for whether bonds still join the silica to the hafnia.", "check_against_measurements": "At this dose the method failed its check. With La, Al and Y, mean shifts from the blank were 0.37 V off, where predicting no shift gives 0.29, though the three came out in the measured order. From the stack with no layer, which wasn't the check's zero, they were 0.20 V off. The measured values were interpolated or scaled from other doses, and the other elements and quantities are unchecked at this one. No measured shift was compared for Th.", "limits": "There is no silicon channel, gate metal or fixed charge, and the layer was put at the interface by hand. The potentials have no explicit long-range electrostatics. PET-MAD's energies favour large dipoles more than r²SCAN's do, so it probably exaggerates differences between layers. The slab's free faces can set its gap. The melt's height is fixed by an assumed volume for each oxide, which the added thickness mostly repeats.", "note": "This is one small glass. Its step scatters from glass to glass by 0.6 to 1.2 V, depending on the layer, so only the mean of many is a prediction. A state's shares are as the DFT code divides it among the atoms, and another division would give other shares.", "zero_of_the_shifts": "The blank only adds HfO₂ to HfO₂, which should shift nothing, yet its vacuum step lies 0.41 ± 0.05 V from that of the stack with no layer, for an unknown cause. So the zero of these shifts is unsure by about that much, and those from the blank were mostly more negative than the measured ones.", "threshold_shift_of_all_cells_V": {"mean": -0.515, "standard_error": 0.069, "cells": 127, "mean_from_the_stack_with_no_layer": -0.105}, "r2SCAN": {"vacuum_step_hafnia_less_silica_eV": -0.923, "slab_gap_eV": 4.133, "highest_filled_state_shares": {"O": 0.94, "Si": 0.0, "Hf": 0.02, "Th": 0.04}, "lowest_empty_state_shares": {"O": 0.52, "Si": 0.01, "Hf": 0.32, "Th": 0.14}, "threshold_shift_V": -1.008, "largest_force_left_eV_per_angstrom": 0.194, "dopants": {"Th": {"effective_coordination_number": 5.81, "oxygen_bond_angstrom": 2.347, "share_of_its_oxygens_on_Si": 0.3, "share_of_its_oxygens_on_Hf": 0.66}}, "Si_O_Si_bridges": 41, "oxygens_on_one_Si": 14, "O_O_bonds": 0}, "structure_from_the_learned_potentials": {"cell_angstrom": [10.5, 10.5, 31.0], "elements": "O O O Si O Si O Si O O O Si Si O Si O Si O O Si O O O Si Si O O O Si Si O Si O Si O Si O Si O Si O O Si O Si O O O O Si O O O O O O O O O O Si O Si O Si O O O O O Si O O O O O Hf O Hf Hf Hf Hf O O O O Hf O O Hf O O Hf O O Hf O O Hf O O O Hf O O O O Hf O Hf Hf O O O Hf O Hf O Hf O Hf O O Hf O O O O O O O O O O Hf Hf O Hf O Hf O O Hf O O Th O O O O O O O O O Th Th O Th O O O O O O Th O Th Th O O O Th Th O Th O O Th Th", "tags": "000101100101110000010110110111000110101010011011010010101100001101010001111121112211212122222212221121112121221222111212111222212112112122122112111111111111111111111111111111111111", "positions_angstrom": [[5.747, 2.725, 7.446], [1.735, 3.892, 5.477], [0.318, 4.396, 7.624], [6.103, 3.23, 8.978], [6.294, 5.914, 7.306], [6.25, 7.516, 10.57], [2.123, 4.113, 9.676], [0.259, 4.372, 5.996], [9.318, 0.576, 5.215], [8.084, 3.97, 11.643], [5.131, 6.697, 5.21], [0.671, 9.174, 11.714], [0.851, 4.923, 9.08], [10.445, 2.763, 11.724], [8.843, 1.992, 5.876], [10.344, 5.91, 5.593], [7.461, 5.685, 8.408], [9.013, 8.357, 5.855], [1.593, 8.544, 7.579], [6.471, 8.887, 13.114], [6.5, 4.325, 5.255], [5.58, 8.81, 9.733], [3.448, 4.443, 12.036], [5.953, 2.95, 5.857], [1.58, 8.058, 9.114], [7.146, 8.131, 11.786], [3.918, 0.04, 8.442], [10.077, 4.786, 10.079], [9.71, 4.218, 11.544], [4.269, 8.93, 8.772], [9.634, 3.344, 5.386], [9.035, 6.769, 6.057], [1.346, 0.962, 8.248], [3.43, 3.69, 10.586], [6.023, 2.798, 12.82], [6.416, 5.857, 5.676], [0.654, 8.94, 10.088], [2.049, 9.017, 6.097], [4.778, 3.955, 9.617], [10.226, 0.905, 8.278], [7.252, 6.644, 9.666], [4.352, 7.884, 7.549], [3.193, 3.701, 6.205], [1.272, 6.49, 9.076], [1.879, 1.839, 16.475], [0.735, 9.336, 5.239], [3.063, 8.419, 9.726], [0.36, 8.152, 20.222], [9.304, 1.963, 7.444], [7.174, 2.58, 11.698], [8.743, 6.346, 7.63], [9.842, 10.011, 7.552], [0.225, 1.649, 16.309], [4.4, 3.028, 5.292], [6.552, 2.226, 10.199], [3.531, 5.275, 6.686], [5.172, 6.524, 11.193], [5.426, 4.176, 15.509], [7.236, 1.981, 5.54], [2.794, 10.474, 6.204], [9.833, 9.723, 5.952], [7.792, 6.409, 5.102], [9.757, 1.332, 11.358], [5.317, 7.895, 13.661], [3.943, 6.858, 6.312], [9.693, 1.088, 9.774], [7.516, 4.09, 8.725], [10.22, 8.063, 12.298], [2.828, 7.73, 5.499], [3.059, 2.506, 7.327], [2.815, 0.906, 7.557], [8.258, 1.386, 11.994], [2.21, 7.97, 22.272], [5.729, 2.555, 22.316], [2.52, 2.918, 15.451], [1.691, 8.3, 17.222], [0.478, 5.557, 25.468], [9.993, 5.222, 15.437], [4.011, 5.313, 16.529], [10.186, 1.818, 18.305], [2.229, 8.221, 24.363], [7.477, 5.558, 25.468], [6.833, 5.109, 18.249], [3.488, 5.744, 14.515], [7.478, 6.81, 23.884], [8.935, 8.137, 22.127], [9.227, 8.221, 24.366], [5.926, 2.381, 17.549], [7.476, 4.086, 24.08], [5.724, 2.97, 24.37], [0.476, 9.336, 24.08], [9.226, 4.41, 25.895], [7.479, 0.305, 25.474], [7.475, 1.559, 23.892], [2.802, 0.307, 20.895], [0.477, 0.304, 25.474], [5.732, 9.658, 25.895], [2.227, 4.408, 25.897], [0.327, 6.801, 16.773], [0.459, 5.532, 19.741], [7.48, 9.339, 24.077], [1.798, 2.401, 18.022], [7.39, 6.52, 21.838], [7.363, 9.238, 19.063], [5.722, 1.602, 25.846], [7.955, 7.016, 19.96], [2.226, 6.85, 25.836], [0.606, 6.662, 21.569], [5.727, 6.853, 25.838], [3.976, 5.557, 25.466], [7.555, 2.009, 21.617], [3.974, 4.084, 24.078], [9.225, 9.656, 25.898], [9.229, 1.6, 25.846], [3.949, 6.95, 21.733], [5.778, 7.921, 22.255], [9.018, 9.004, 20.284], [2.225, 1.598, 25.849], [6.472, 0.393, 18.194], [5.725, 4.412, 25.892], [3.917, 1.73, 21.744], [6.474, 0.115, 16.119], [8.584, 0.682, 17.708], [2.225, 2.967, 24.373], [0.477, 6.809, 23.883], [3.978, 6.81, 23.882], [2.23, 9.655, 25.893], [7.389, 5.744, 14.36], [9.23, 6.851, 25.84], [4.1, 2.931, 20.197], [0.277, 0.123, 19.383], [0.477, 1.557, 23.891], [8.74, 0.314, 21.187], [9.302, 2.666, 22.308], [9.225, 2.969, 24.372], [5.839, 3.538, 19.215], [3.974, 1.558, 23.891], [5.73, 8.221, 24.364], [4.781, 9.769, 18.417], [3.979, 0.305, 25.473], [3.982, 9.337, 24.079], [9.253, 5.593, 21.631], [8.96, 5.075, 19.503], [0.477, 4.084, 24.081], [7.526, 3.771, 20.466], [5.81, 7.418, 18.834], [0.134, 0.178, 12.005], [5.884, 10.322, 12.641], [3.751, 7.763, 19.89], [1.072, 7.072, 14.73], [5.613, 5.86, 20.843], [2.254, 2.69, 22.188], [4.168, 4.679, 18.427], [3.369, 2.078, 10.89], [7.778, 2.33, 15.21], [2.202, 4.116, 19.614], [2.298, 9.179, 14.958], [9.084, 3.489, 18.124], [2.522, 9.532, 18.942], [2.596, 0.378, 16.608], [3.651, 0.504, 13.987], [6.422, 1.487, 19.942], [4.858, 7.004, 16.903], [7.781, 9.096, 14.057], [2.433, 5.562, 21.418], [3.863, 0.224, 11.879], [0.441, 10.016, 14.697], [1.508, 4.782, 14.325], [5.574, 1.862, 15.071], [0.302, 2.754, 20.07], [9.253, 6.101, 17.778], [2.171, 9.205, 12.395], [8.894, 0.032, 15.55], [7.91, 4.428, 16.246], [9.452, 8.151, 15.987], [0.46, 1.165, 21.587], [1.946, 5.388, 16.752], [10.284, 5.15, 12.722], [9.19, 7.114, 13.936], [5.295, 5.549, 13.183]]}, "structure_after_r2SCAN": {"cell_angstrom": [10.5, 10.5, 31.0], "elements": "O O O Si O Si O Si O O O Si Si O Si O Si O O Si O O O Si Si O O O Si Si O Si O Si O Si O Si O Si O O Si O Si O O O O Si O O O O O O O O O O Si O Si O Si O O O O O Si O O O O O Hf O Hf Hf Hf Hf O O O O Hf O O Hf O O Hf O O Hf O O Hf O O O Hf O O O O Hf O Hf Hf O O O Hf O Hf O Hf O Hf O O Hf O O O O O O O O O O Hf Hf O Hf O Hf O O Hf O O Th O O O O O O O O O Th Th O Th O O O O O O Th O Th Th O O O Th Th O Th O O Th Th", "tags": "000101100101110000010110110111000110101010011011010010101100001101010001111121112211212122222212221121112121221222111212111222212112112122122112111111111111111111111111111111111111", "positions_angstrom": [[5.747, 2.725, 7.446], [1.735, 3.892, 5.477], [0.318, 4.396, 7.624], [6.121, 3.191, 8.972], [6.294, 5.914, 7.306], [6.137, 7.455, 10.505], [2.099, 4.06, 9.607], [0.259, 4.372, 5.996], [9.318, 0.576, 5.215], [7.972, 3.868, 11.527], [5.131, 6.697, 5.21], [0.464, 9.122, 11.658], [0.839, 4.905, 9.074], [10.374, 2.804, 11.764], [8.843, 1.992, 5.876], [10.344, 5.91, 5.593], [7.461, 5.685, 8.408], [9.013, 8.357, 5.855], [1.593, 8.544, 7.579], [6.135, 8.868, 13.038], [6.5, 4.325, 5.255], [5.565, 8.798, 9.694], [3.389, 4.313, 11.928], [5.953, 2.95, 5.857], [1.554, 8.044, 9.108], [6.905, 8.021, 11.822], [3.918, 0.04, 8.442], [10.032, 4.758, 10.024], [9.564, 4.208, 11.461], [4.255, 8.939, 8.755], [9.634, 3.344, 5.386], [9.035, 6.769, 6.057], [1.346, 0.962, 8.248], [3.39, 3.558, 10.497], [5.898, 2.679, 12.679], [6.416, 5.857, 5.676], [0.571, 8.908, 10.029], [2.049, 9.017, 6.097], [4.773, 3.865, 9.603], [10.226, 0.905, 8.278], [7.245, 6.634, 9.675], [4.352, 7.884, 7.549], [3.193, 3.701, 6.205], [1.28, 6.471, 9.084], [1.533, 1.699, 16.203], [0.735, 9.336, 5.239], [3.03, 8.466, 9.722], [-0.212, 8.175, 19.936], [9.304, 1.963, 7.444], [7.095, 2.456, 11.633], [8.743, 6.346, 7.63], [9.842, 10.011, 7.552], [-0.123, 1.554, 16.011], [4.4, 3.028, 5.292], [6.58, 2.107, 10.1], [3.531, 5.275, 6.686], [4.989, 6.473, 10.986], [5.079, 4.129, 15.251], [7.236, 1.981, 5.54], [2.794, 10.474, 6.204], [9.833, 9.723, 5.952], [7.792, 6.409, 5.102], [9.753, 1.348, 11.351], [4.869, 7.968, 13.48], [3.943, 6.858, 6.312], [9.683, 1.137, 9.763], [7.516, 4.09, 8.725], [9.779, 8.217, 12.133], [2.828, 7.73, 5.499], [3.059, 2.506, 7.327], [2.815, 0.906, 7.557], [8.245, 1.311, 11.982], [1.768, 7.772, 21.965], [5.299, 2.402, 22.021], [2.223, 2.735, 15.167], [1.322, 8.123, 17.083], [0.046, 5.301, 25.17], [9.628, 5.112, 15.344], [3.679, 5.224, 16.289], [9.839, 1.773, 18.023], [1.797, 7.965, 24.065], [7.045, 5.301, 25.17], [6.417, 4.945, 18.058], [3.074, 5.709, 14.343], [7.046, 6.554, 23.586], [8.619, 7.834, 21.944], [8.795, 7.964, 24.068], [5.439, 2.26, 17.343], [7.043, 3.83, 23.782], [5.292, 2.714, 24.072], [0.044, 9.08, 23.782], [8.794, 4.153, 25.597], [7.046, 0.049, 25.176], [7.043, 1.303, 23.594], [2.426, 0.117, 20.717], [0.045, 0.048, 25.176], [5.3, 9.402, 25.597], [1.795, 4.151, 25.599], [-0.124, 6.669, 16.741], [0.019, 5.671, 19.16], [7.048, 9.082, 23.778], [1.423, 2.394, 17.684], [6.847, 6.0, 21.592], [6.916, 9.041, 18.771], [5.29, 1.346, 25.548], [7.362, 6.803, 19.846], [1.793, 6.594, 25.537], [0.115, 6.594, 21.245], [5.295, 6.596, 25.54], [3.544, 5.301, 25.168], [7.124, 1.835, 21.346], [3.542, 3.828, 23.78], [8.793, 9.4, 25.6], [8.796, 1.344, 25.548], [3.482, 6.677, 21.442], [5.382, 7.564, 21.932], [8.41, 8.738, 20.174], [1.792, 1.341, 25.55], [6.064, 0.27, 17.957], [5.292, 4.156, 25.594], [3.485, 1.612, 21.43], [6.108, 0.023, 15.918], [8.244, 0.58, 17.565], [1.793, 2.711, 24.074], [0.045, 6.553, 23.584], [3.545, 6.554, 23.584], [1.797, 9.399, 25.595], [7.066, 5.738, 14.104], [8.797, 6.594, 25.542], [3.562, 2.788, 19.847], [0.194, 0.233, 19.058], [0.045, 1.301, 23.592], [8.337, 0.136, 20.872], [8.879, 2.468, 22.012], [8.793, 2.713, 24.073], [5.368, 3.439, 19.038], [3.542, 1.302, 23.592], [5.298, 7.965, 24.065], [4.392, 9.632, 18.193], [3.547, 0.048, 25.175], [3.55, 9.081, 23.781], [8.91, 5.382, 21.254], [8.529, 4.941, 19.186], [0.045, 3.828, 23.782], [7.086, 3.689, 20.295], [5.398, 7.264, 18.559], [0.256, 0.232, 11.895], [5.656, 10.32, 12.507], [3.377, 7.547, 19.627], [0.672, 6.95, 14.66], [5.055, 5.403, 20.685], [1.809, 2.491, 21.936], [3.833, 4.721, 18.22], [3.261, 1.951, 10.74], [7.415, 2.243, 15.068], [1.758, 4.15, 19.156], [1.986, 8.943, 14.84], [8.688, 3.415, 17.812], [2.144, 9.429, 18.738], [2.207, 0.237, 16.43], [3.356, 0.35, 13.826], [5.986, 1.362, 19.71], [4.535, 6.918, 16.556], [7.406, 9.005, 14.029], [1.877, 5.401, 21.07], [3.562, 0.03, 11.752], [0.121, 9.811, 14.51], [1.106, 4.669, 14.279], [5.218, 1.753, 14.849], [-0.139, 2.801, 19.759], [8.591, 6.079, 17.506], [1.921, 8.901, 12.36], [8.593, -0.078, 15.41], [7.501, 4.351, 16.014], [9.111, 8.082, 15.908], [0.063, 1.086, 21.253], [1.599, 5.211, 16.635], [10.012, 5.232, 12.612], [8.884, 7.12, 13.794], [4.968, 5.571, 13.047]]}, "run_times": ["melt and quench of 2 cells with the learned potential PET-MAD, 64 runs (180 atoms): 2,198 to 5,347 s each on 4 vCPUs (AMD EPYC, Intel Xeon).", "r²SCAN relaxation, 127 runs (180 atoms): 214 to 1,680 s each on 16 vCPUs (AMD EPYC, Intel Xeon).", "HSE06 single point, 4 runs (180 atoms): 546 to 1,137 s each on 16 vCPUs (AMD EPYC, Intel Xeon)."]}